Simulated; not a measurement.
{"film": "amorphous Ta₃N₅", "guest": "Mn", "charge": "+2", "method": "Plane-wave PAW DFT in our DFT code, at Γ, in fixed periodic cells with one added atom of the guest. Many starts were proposed by a learned potential, and r²SCAN found every structure here, with a cutoff of 330 eV, coarse grids and a held total spin. Energies are single points at those structures, with a free spin and the program's search for lower electronic states, in r²SCAN, r²SCAN+rVV10 and PBEsol at 570 eV, and in HSE06 and DD-PBE0 at 510 eV. (The cutoffs are smooth, and the program's warnings quote their upper ends, 10% higher.) Another method may prefer another site, spin or path than r²SCAN's. DD-PBE0 is PBE0 with 1/ε∞ of exact exchange, here 0.11. A full shell with a wide gap was tested for a magnetic state only in r²SCAN. There is no spin–orbit coupling, and no thermal or zero-point term. A cell's highest filled and lowest empty Kohn–Sham levels are given where they lie at the guest, shifted for its images, which can put them outside the gap.", "cells": "The film is modelled by 5 periodic cells, with no surface, which were chosen from 8 for a low energy and a wide gap. They were quenched from the melt, with springs to keep hot anions from pairing: 3 by the learned potential NEP89, under 1 GPa, at a median of about 40 K/ps and 2 by the learned potential PET-MAD-S 1.6 at a median of about 300 K/ps. The learned potential PET-MAD-S 1.6 then annealed each briefly and kept whichever of 230 or more local disturbances lowered it, and r²SCAN+rVV10 relaxed it to zero stress. This record uses 2 of them.", "check_against_measurements": "This film and charge haven't been checked. In the method's main check, which it missed, singly charged ions' barriers in SiO₂ and As₂Se₃ were about a quarter too low. Six looser comparisons were from 56% too low to 31% too high, and four disputed or doubtful measurements were missed by factors of 2 to 9.", "known_errors": "Cells' barriers scatter by a median 21% of their mean. A missed chain leaves a barrier too high, and a missed site too low. Searched twice as hard from another seed, 11 barriers under 2.8 eV moved by a mean of 7% (37% at worst). Higher ones are usually too high: 11 moved by a mean of 12% (39% at worst), mostly downwards. The RPA, at r²SCAN's structures, differed from 113 full shells' barriers by a mean of 4%, and VASP's r²SCAN from 14 barriers by 1%. In cells four times as large, 9 barriers at charge +1 moved by a mean of 1.4%, and 3 other saddles weren't found again. Real films have rarer and deeper traps, and other defects, than a few small cells do.", "film_alone": {"atoms_in_a_cell": {"N": 70, "Ta": 42}, "density_g_per_cm3": 10.28, "r²SCAN_permittivity_at_Γ_as_a_median_of_three_cells": {"static": 42.15, "optical": 8.98}, "gap_at_Γ_eV": {"r²SCAN": 1.71, "r²SCAN+rVV10": 1.7, "PBEsol": 1.41, "HSE06": 2.33, "DD-PBE0": 2.14}}, "definitions": "A cell's barrier is the highest top on the lowest chain of hops found that takes the guest from its lowest site to a site at least 10 Å away, and counts from the lowest site. The search, in r²SCAN, pulled the guest from the low sites in many directions, ran elastic bands between some of them, converged the saddles that mattered, and relaxed to both sides of each. The other methods were run only at the first site and r²SCAN's one or two highest tops, so they can miss their own highest. It's that atom's own barrier, with no field and no other defect. The charge is the whole cell's, and the barrier has no correction for its images. The film's strain energy is that of its atoms as they stand, with the guest taken away, over the untouched film. Its lasting change compares the last site with the first, each emptied and relaxed. Two of the film's atoms count as bonded up to 0.33 Å over their covalent radii's sum, unless both are Si, Ge, B or P and they share two or more N, O or C neighbours. A bond is listed as broken or made only if their distance also changes by over 0.5 Å, and a metal's contacts with metals, Si or Ge aren't listed.", "this_charge's_mean_energy_over_the_stablest_at_mid-gap_eV": {"r²SCAN": 0.0, "HSE06": 0.0}, "methods_spread_percent_of_r²SCAN's": 27, "methods_agree_on_the_cells'_order": true, "rates": {"about": "log₁₀ of the rate a second of such a move, from each method's mean barrier, with an assumed prefactor of 10¹³ a second, no field, and the film and the charge unchanged. An error of 0.2 eV is 1.5 powers of ten at 400 °C.", "100 °C": {"r²SCAN": -29.4, "r²SCAN+rVV10": -29.7, "PBEsol": -20.1, "HSE06": -31.7, "DD-PBE0": -28.6, "r²SCAN's_slowest_and_fastest_cells": [-32.9, -25.8]}, "400 °C": {"r²SCAN": -10.5, "r²SCAN+rVV10": -10.7, "PBEsol": -5.3, "HSE06": -11.8, "DD-PBE0": -10.1, "r²SCAN's_slowest_and_fastest_cells": [-12.5, -8.5]}}, "by_cell": {"cell 1": {"search": "5 paths that a learned potential proposed, 242 pulls and 16 bands met 52 sites and 11 converged saddles, in 8,134 force calls, of which the last 4,729 gained little or nothing.", "r²SCAN": {"lowest_site": {"film's_bonds_changed": "none", "neighbours_Å": "N 2.12, N 2.17, N 2.17, N 2.36", "guest's_Bader_charge_e": 1.42, "cell's_moment_μB": 5.0, "guest's_Hirshfeld_moment_μB": 4.45, "highest_filled_level": {"over_the_film's_valence_edge_eV": 0.15, "share_on_the_guest": 0.29}, "film's_strain_energy_eV": 1.12, "atoms_within_3.6_Å_of_the_guest_xyz": "N 1.91 0.46 -0.81; N -0.16 -1.22 1.78; N -1.34 1.57 -0.66; N -2.09 -0.99 -0.46; Ta -2.83 0.68 0.30; N -2.18 0.84 2.11; N 1.46 2.67 1.10; N -0.78 -3.14 -0.37; Ta 0.53 -3.00 1.27; Ta 3.06 -1.20 -0.81; N 1.97 -2.77 -0.48; Ta -0.88 2.92 -1.86"}, "highest_top": {"distance_from_the_lowest_site_Å": 3.8, "film's_bonds_changed_since_then": {"made": {"Ta–N": 1}}, "neighbours_Å": "N 1.91, N 1.97, N 2.00", "guest's_Bader_charge_e": 1.31, "cell's_moment_μB": 5.0, "guest's_Hirshfeld_moment_μB": 3.92, "film's_strain_energy_eV": 2.54, "atoms_within_3.6_Å_of_the_guest_xyz": "N -0.62 -0.84 1.60; N 1.37 0.68 -1.24; N -1.46 1.29 -0.44; Ta -0.26 1.08 -2.41; Ta -1.62 1.12 1.79; N 1.19 -2.33 -0.80; N 0.25 2.05 1.80; N -0.96 -0.86 -2.45; Ta 2.59 -0.85 -0.59; Ta 0.50 -2.58 1.31; N 2.51 -0.99 1.30; Ta -0.09 -2.64 -2.41"}, "hops": [{"top_eV": 3.4, "neighbours_at_the_top_Å": "N 1.91, N 1.97, N 2.00", "next_site_eV": 1.06, "neighbours_there_Å": "N 2.02, N 2.06, N 2.11, N 2.21, N 2.59", "guest_moves_Å": 6.5, "film's_largest_move_Å": 0.3, "lesser_sites_passed": 3}, {"top_eV": 2.3, "neighbours_at_the_top_Å": "N 1.84, N 1.99, N 2.46, N 2.66", "next_site_eV": 1.6, "neighbours_there_Å": "N 2.09, N 2.19, N 2.23, N 2.33, N 2.37", "guest_moves_Å": 3.7, "film's_largest_move_Å": 0.4, "lesser_sites_passed": 1}, {"top_eV": 2.59, "neighbours_at_the_top_Å": "N 1.98, N 2.00, N 2.01, N 2.46", "next_site_eV": 0.0, "neighbours_there_Å": "N 2.12, N 2.17, N 2.17, N 2.36", "guest_moves_Å": 4.7, "film's_largest_move_Å": 0.6, "lesser_sites_passed": 1}], "film's_bonds_changed_at_the_end": "none", "lasting_change_in_the_film_eV": 0.0}}, "cell 2": {"search": "11 paths that a learned potential proposed, 416 pulls and 12 bands met 150 sites and 63 converged saddles, in 17,831 force calls, of which the last 4,939 gained little or nothing.", "r²SCAN": {"lowest_site": {"film's_bonds_changed": {"broken": {"Ta–N": 18}, "made": {"Ta–N": 22}}, "neighbours_Å": "N 1.95, N 2.05, N 2.09, N 2.11", "guest's_Bader_charge_e": 1.4, "cell's_moment_μB": 5.0, "guest's_Hirshfeld_moment_μB": 4.18, "highest_filled_level": {"over_the_film's_valence_edge_eV": 0.57, "share_on_the_guest": 0.35}, "film's_strain_energy_eV": 0.77, "atoms_within_3.6_Å_of_the_guest_xyz": "N -0.81 -1.25 -1.25; N 0.64 1.67 1.02; N 1.97 -0.63 -0.32; N 0.42 -0.75 1.93; N -2.03 -1.61 1.04; Ta 0.59 -2.49 -1.73; Ta 1.93 -1.92 1.48; Ta -2.79 -1.02 -0.95; Ta 2.70 1.28 0.90; N -2.68 1.00 -1.39; Ta 0.32 1.11 3.01; Ta -0.24 3.25 0.32; N 1.07 -3.21 0.11; Ta -1.12 -1.97 2.68; N -0.38 3.12 -1.63"}, "highest_top": {"distance_from_the_lowest_site_Å": 9.9, "film's_bonds_changed_since_then": {"broken": {"Ta–N": 12}, "made": {"Ta–N": 12}}, "neighbours_Å": "N 1.89, N 1.98, N 2.03, N 2.27, Ta 2.60", "guest's_Bader_charge_e": 1.31, "cell's_moment_μB": 5.0, "guest's_Hirshfeld_moment_μB": 3.84, "highest_filled_level": {"over_the_film's_valence_edge_eV": 0.44, "share_on_the_guest": 0.33}, "film's_strain_energy_eV": 1.63, "atoms_within_3.6_Å_of_the_guest_xyz": "N -0.80 -1.25 -1.17; N 0.76 -1.01 1.52; N -0.69 1.29 1.41; N 1.41 1.77 0.11; Ta 1.28 0.89 2.08; Ta -0.57 2.53 -0.26; Ta -0.06 -2.63 0.47; N -0.31 1.68 -2.10; N -2.30 1.41 -0.50; Ta -0.15 -0.15 -2.79; N 1.90 -2.40 -0.25; N -1.76 -2.23 1.23; N 1.66 -0.83 -2.49; N 3.20 0.09 1.32; Ta -1.68 0.68 3.01; Ta 2.70 -1.74 1.59"}, "hops": [{"top_eV": 1.36, "neighbours_at_the_top_Å": "N 2.11, N 2.13, N 2.14, N 2.16, N 2.19", "next_site_eV": 1.14, "neighbours_there_Å": "N 2.03, N 2.03, N 2.03, N 2.18, N 2.38", "guest_moves_Å": 0.2, "film's_largest_move_Å": 1.7, "lesser_sites_passed": 2}, {"top_eV": 1.46, "neighbours_at_the_top_Å": "N 2.08, N 2.08, N 2.11, N 2.18, N 2.50", "next_site_eV": 1.28, "neighbours_there_Å": "N 2.06, N 2.08, N 2.13, N 2.17, N 2.40", "guest_moves_Å": 0.1, "film's_largest_move_Å": 0.9, "lesser_sites_passed": 2}, {"top_eV": 2.75, "neighbours_at_the_top_Å": "N 1.92, N 1.95, N 2.16, N 2.19, N 2.27, Ta 2.66", "next_site_eV": 0.81, "neighbours_there_Å": "N 2.05, N 2.06, N 2.07, N 2.10, N 2.30, N 2.46", "guest_moves_Å": 3.8, "film's_largest_move_Å": 0.7, "lesser_sites_passed": 1}, {"top_eV": 2.39, "neighbours_at_the_top_Å": "N 1.97, N 2.04, N 2.05, N 2.34, N 2.40", "next_site_eV": 0.48, "neighbours_there_Å": "N 2.13, N 2.15, N 2.20, N 2.23, N 2.34", "guest_moves_Å": 3.4, "film's_largest_move_Å": 0.8, "lesser_sites_passed": 1}, {"top_eV": 2.54, "neighbours_at_the_top_Å": "N 1.90, N 2.03, N 2.12, N 2.20, N 2.68", "next_site_eV": 1.28, "neighbours_there_Å": "N 2.01, N 2.06, N 2.13, N 2.22, N 2.52, N 2.67", "guest_moves_Å": 4.5, "film's_largest_move_Å": 0.4}, {"top_eV": 2.87, "neighbours_at_the_top_Å": "N 1.89, N 1.98, N 2.03, N 2.27, Ta 2.60", "next_site_eV": 0.37, "neighbours_there_Å": "N 1.96, N 1.99, N 1.99, N 2.12", "guest_moves_Å": 3.8, "film's_largest_move_Å": 0.3}], "film's_bonds_changed_at_the_end": {"broken": {"Ta–N": 12}, "made": {"Ta–N": 11}}, "lasting_change_in_the_film_eV": -0.27}}}, "doubts": ["Some of these results are doubtful; see the notes after them."], "notes_on_the_results": {"doubts": ["At the highest top in cell 1, in PBEsol, much of the spin lies in the film, away from the guest.", "At the highest top in cell 2, the state in PBEsol has a moment of about 3 μB, but the structure was found with 5."]}, "run_times": ["further relaxations at one charge, in r²SCAN at the searches' cutoff, in our DFT code, 2 runs (113 atoms): 188 to 206 s each on one H100.", "a stretch of the search for hops, in r²SCAN at the searches' cutoff, in our DFT code, 4 runs (113 atoms): 609 to 2,490 s each on one H100.", "searches for saddles and their ends with a learned potential, and not DFT, 4 runs (113 atoms): 573 to 633 s each on one shared H100.", "saddles from proposed paths, in r²SCAN at the searches' cutoff, in our DFT code, 2 runs (113 atoms): 130 to 461 s each on one H100.", "bands that could complete a lower chain, in r²SCAN at the searches' cutoff, in our DFT code (113 atoms): 40 s on one H100.", "single points in r²SCAN, with the search for lower states, in our DFT code, 6 runs (112 to 113 atoms): 298 to 1,740 s each on 8 vCPUs (AMD EPYC 9755).", "single points in r²SCAN, then r²SCAN+rVV10, then PBEsol, with the search for lower states, in our DFT code, 5 runs (113 atoms): 459 to 1,120 s each on 8 vCPUs (AMD EPYC 9755).", "single points in HSE06, then DD-PBE0, with the search for lower states, in our DFT code, 5 runs (113 atoms): 35 to 72 s each on one H100.", "relaxations of the film with the guest taken out, in r²SCAN at the searches' cutoff, in our DFT code, 2 runs (112 atoms): 198 to 245 s each on 4 vCPUs (AMD EPYC 9755)."]}